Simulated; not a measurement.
{"formula": "Cd2OS", "space_group": "Cm", "property": "surface energy and band edges", "of": {"face": "(0 1 0)", "termination": "Cd2OS, with Cd2OS at 1.95 Å beneath it as cut"}, "method": {"name": "r²SCAN on a slab, with HSE06 for the band edges that are marked so", "program": "dft", "known_error": "In our tests on ten faces, ionisation energies were on average 0.4 eV off in HSE06 and 0.8 in r²SCAN, and up to 1.1 and 1.7 too low (MgO), and seven faces' affinities 0.3 and 0.4 eV off on average, and up to 0.9 and 1.2; the surface energy is untested."}, "notes": ["The slab is bare and stoichiometric. A learned potential (PET-OMat) chose its cut and starting positions, from which r²SCAN relaxed it, with its middle held. A reconstruction may have been missed.", "The remaining notes are on the crystal's structure and ground state.", "The gap of an oxide of Zn, Cd, In or tetravalent Sn in r²SCAN is often half the real one."], "caution": "The crystal's structure or ground state is in some doubt; see the notes after the results.", "values": {"surface_energy_J_per_m2": 0.54, "ionisation_energy_eV": 5.97, "electron_affinity_eV": 5.41, "ionisation_energy_hse06_eV": 6.38, "electron_affinity_hse06_eV": 5.19, "gap_at_face_eV": 0.56, "tensile_surface_stress_averaged_over_directions_N_per_m": -0.1, "outer_atoms_move_out_from_slab_middle_A": {"S": 0.38, "Cd": {"least": -0.5, "greatest": -0.2}, "O": -0.28}}, "structure": {"cell": {"a": 12.881, "b": 3.899, "c": 6.564, "beta": 102.65}, "sites": [["Cd", "2a", 0, 0, 0], ["Cd", "2a", 0.2127, 0, 0.697], ["Cd", "2a", 0.4479, 0, 0.4121], ["Cd", "2a", 0.7349, 0, 0.1439], ["O", "2a", 0.1714, 0, 0.003], ["O", "2a", 0.9079, 0, 0.2484], ["S", "2a", 0.4148, 0, 0.7768], ["S", "2a", 0.6493, 0, 0.4601]], "relaxed_in": "r²SCAN", "starting_structure": "a calculated one from the Alexandria database", "slab": {"atoms": 72, "thickness_A": 17.5, "surface_cell": {"a": 6.56, "b": 12.88, "gamma": 102.6}}}, "ground_state": {"method": "r²SCAN", "program": "dft", "energy_above_hull_meV_per_atom": 82, "magnetic_order": "none"}, "notes_on_the_results": {"notes": ["The cut breaks 4.8 Cd–O (2.23 Å) and 4.8 Cd–S (2.52 to 2.54 Å) bonds per nm², for the two new faces together.", "The remaining notes are on the crystal's structure and ground state.", "Another structure of this formula, one from Alexandria in space group I-42d, lies 10 meV per atom below the crystal."]}, "run_times": {"this_property": ["The learned potential PET-OMat, first guess at the structure, which DFT may not use (8 atoms): 9 s on 4 vCPUs (AMD EPYC).", "The learned potential PET-OMat, screening and relaxations of candidate slabs, 5 runs (at most 128 atoms): from 33 s (1 face) to 3.4 min (14 faces) on 16 vCPUs (AMD EPYC), summing to 7.4 min.", "r²SCAN relaxation in a fixed cell, 7 runs (cell with vacuum): from 52 s (48 atoms, 8 k-points, 5 steps) to 3.6 min (72 atoms, 20 k-points, 7 steps) on 16 vCPUs, summing to 11 min.", "r²SCAN single point, 30 runs: from 9 s (8 atoms, 288 k-points) to 7.7 min (80 atoms, 45 k-points, cell with vacuum) on 16 vCPUs, summing to 53 min.", "r²SCAN single point, 3 runs (8 atoms): from 26 s (270 k-points) to 47 s (250 k-points) on 4 vCPUs (Intel Xeon), summing to 1.8 min.", "r²SCAN single point with band energies, 3 runs (72 atoms, cell with vacuum): from 4.0 min (16 k-points, bands at 15 k-points) to 8.4 min (42 k-points, bands at 15 k-points) on 16 vCPUs (Intel Xeon), summing to 17 min.", "r²SCAN single point with band energies, 2 runs (8 atoms, bands at 1 k-point): 13 s (96 k-points) and 15 s (128 k-points) on 4 vCPUs (Intel Xeon).", "HSE06 single point, 4 runs: from 21 s (8 atoms, 96 k-points) to 7.2 min (48 atoms, 6 k-points, cell with vacuum) on 16 vCPUs, summing to 12 min.", "Together these used 27 vCPU-hours.", "These runs were for 8 cuts of its faces together."]}}